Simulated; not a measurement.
{"material": "monolayer MoSi₂N₄ on AuAl₂(111)", "family": "contacts to monolayer semiconductors", "design": {"channel": "MoSi2N4", "contact": "AuAl2", "face": null}, "system": "monolayer MoSi₂N₄ on AuAl₂(111)", "channel": "MoSi₂N₄", "contact": "AuAl₂", "contact_structure": "fluorite", "contact_face": "(111)", "method": "One unstrained sheet on a slab of the contact, relaxed in r²SCAN+rVV10 by our DFT code, with 0.1 eV of Gaussian smearing, from a structure that the learned potential PET-MAD had chosen and relaxed. The free sheet's HSE06 band edges, with spin–orbit shifts from r²SCAN in VASP, are placed by the electrostatic potential at the sheet's innermost atoms. The values are the cells' weighted mean.", "check_against_measurements": {"summary": "Against published spectra of 18 monolayers on clean conductors (such as those of Bruix et al.), hole barriers were 0.20 eV off (root mean square, and 0.64 at worst), and the change from one channel to another 0.13 eV off, while three monolayer transistors' electron barriers (Xing et al. and Liu et al.) were 0.16 to 0.63 eV under the calculated ones. The change from one contact to another is much less sure: in those spectra it was 0.23 eV off, no better than predicting no change (0.20), and in devices, mostly of thicker flakes that were calculated as one sheet, it was 0.34 eV off against 0.42, a gain that rests on one laboratory's series, with only 5 of 14 large calculated changes measured at half their size or more. One more measured contact gave no result, as its relaxation didn't settle. A later comparison, with one spectrum each of MoSSe, WSSe, PtTe₂, phosphorene, arsenene and PbI₂ (such as that of Sakano et al.), was worse: their hole barriers were 0.38 eV off (0.73 for phosphorene), and a change of channel 0.41 eV, against 0.73 for predicting none. Beyond those, only the dichalcogenides of Mo and W, PtSe₂, InSe and GaSe were compared. The other properties, the metallic compounds and most of the other contacts weren't.", "properties": {"electron barrier": {"bar": "missed, with an error of 0.23 eV in a change of contact in spectra, against 0.20 for predicting no change, though it met the bar in devices and, over all the spectra, for a change of channel", "least_change_taken_as_resolved": "0.45 eV"}, "hole barrier": {"bar": "missed, with an error of 0.23 eV in a change of contact in spectra, against 0.20 for predicting no change, though it met the bar in devices and, over all the spectra, for a change of channel", "least_change_taken_as_resolved": "0.45 eV"}}, "failed": {"a barrier's change between two contacts, against spectra": "an error in a change of 0.23 eV, against a bar of 0.40 and 0.20 for predicting no change, though it beat that against devices"}}, "limits": "This is an ideal, clean and static contact to an undoped sheet, unlike a metal that is evaporated straight onto one. The free sheet's edges are moved rigidly, which leaves out the contact's screening of the gap and the mixing of their states. Barriers read from transistors can be far lower. Only pure Fe, Co and Ni have spin, and no charge density wave is looked for, though a contact's free top layer can relax into one. The sheet can shift one thin slab's work function by up to about 0.3 eV.", "definitions": "The electron barrier is the sheet's conduction edge less the Fermi level, and the hole barrier the Fermi level less its valence edge. The spacing is between the two facing planes of atoms. The work of separation parts the two without letting either relax.", "free_sheet": {"structure": "MoSi₂N₄ type (α₁)", "lattice_A": [2.889, 2.889], "ionisation_energy_eV": 5.873, "electron_affinity_eV": 3.496}, "values": {"electron_barrier_eV": 0.372, "hole_barrier_eV": 2.005, "work_function_of_slab_underside_eV": 4.345, "vacuum_level_change_on_adding_sheet_eV": -0.479, "rigid_work_of_separation_J_per_m2": 0.318, "spacing_between_outer_planes_A": 3.284}, "cells": [{"contact_thickness": "9 planes", "contact_strains": [0.0222, 0.0222], "area_A2": 65.07, "weight": 0.5, "values": {"electron_barrier_eV": 0.239, "hole_barrier_eV": 2.138, "work_function_of_slab_underside_eV": 4.22, "vacuum_level_change_on_adding_sheet_eV": -0.485, "rigid_work_of_separation_J_per_m2": 0.324, "spacing_between_outer_planes_A": 3.258}, "largest_force_eV_per_A": 0.016, "structure_from_learned_potential": {"cell_A": [[8.668, 0.0, 0.0], [-4.334, 7.507, 0.0], [0.0, 0.0, 31.736]], "symbols": ["Mo", "N", "Si", "N", "N", "Si", "N", "Mo", "N", "Si", "N", "N", "Si", "N", "Mo", "N", "Si", "N", "N", "Si", "N", "Mo", "N", "Si", "N", "N", "Si", "N", "Mo", "N", "Si", "N", "N", "Si", "N", "Mo", "N", "Si", "N", "N", "Si", "N", "Mo", "N", "Si", "N", "N", "Si", "N", "Mo", "N", "Si", "N", "N", "Si", "N", "Mo", "N", "Si", "N", "N", "Si", "N", "Al", "Al", "Al", "Al", "Au", "Au", "Au", "Au", "Al", "Al", "Al", "Al", "Al", "Al", "Al", "Al", "Au", "Au", "Au", "Au", "Al", "Al", "Al", "Al", "Al", "Al", "Al", "Al", "Au", "Au", "Au", "Au", "Al", "Al", "Al", "Al"], "positions_A": [[3.578, 4.593, 21.24], [3.572, 6.262, 22.493], [3.572, 6.26, 24.228], [5.018, 5.426, 24.732], [3.576, 6.271, 19.97], [3.58, 6.248, 18.26], [5.02, 5.425, 17.745], [2.131, 7.098, 21.225], [2.13, 8.762, 22.48], [2.128, 8.762, 24.22], [3.572, 7.929, 24.729], [2.128, 8.764, 19.906], [2.134, 8.762, 18.182], [3.602, 7.914, 17.662], [0.69, 9.594, 21.224], [0.686, 11.262, 22.492], [0.683, 11.263, 24.228], [2.129, 10.429, 24.729], [0.697, 11.26, 19.968], [0.68, 11.271, 18.258], [2.135, 10.459, 17.653], [6.465, 4.591, 21.237], [6.464, 6.26, 22.495], [6.462, 6.26, 24.229], [7.908, 5.426, 24.732], [6.465, 6.26, 19.97], [6.468, 6.26, 18.248], [7.916, 5.424, 17.745], [5.02, 7.094, 21.237], [5.016, 8.763, 22.493], [5.017, 8.763, 24.228], [6.463, 7.929, 24.732], [5.011, 8.756, 19.969], [5.034, 8.767, 18.259], [6.467, 7.931, 17.744], [3.571, 9.593, 21.224], [3.573, 11.262, 22.493], [3.573, 11.263, 24.228], [5.017, 10.43, 24.736], [3.564, 11.26, 19.969], [3.59, 11.271, 18.26], [5.034, 10.436, 17.765], [9.352, 4.593, 21.24], [9.355, 6.262, 22.493], [9.352, 6.26, 24.228], [10.797, 5.427, 24.736], [9.353, 6.272, 19.969], [9.357, 6.247, 18.259], [10.802, 5.413, 17.765], [7.91, 7.094, 21.237], [7.911, 8.763, 22.492], [7.907, 8.763, 24.228], [9.353, 7.929, 24.729], [7.92, 8.756, 19.967], [7.902, 8.767, 18.257], [9.333, 7.912, 17.651], [6.465, 9.593, 21.239], [6.463, 11.265, 22.501], [6.462, 11.264, 24.235], [7.908, 10.43, 24.735], [6.465, 11.265, 20.002], [6.468, 11.264, 18.3], [7.902, 10.436, 17.762], [4.391, 0.03, 15.089], [2.164, 3.746, 14.82], [-0.06, 0.024, 15.068], [-2.173, 3.674, 15.091], [-0.008, 2.49, 14.365], [-2.166, 6.245, 14.452], [4.336, 2.49, 14.362], [2.163, 6.252, 14.362], [2.166, 1.197, 13.608], [-0.043, 5.018, 13.609], [6.497, 1.244, 13.577], [4.373, 5.018, 13.608], [2.167, 6.256, 11.777], [4.334, 2.502, 11.777], [-2.167, 6.256, 11.777], [0.0, 2.502, 11.777], [2.167, 1.251, 10.994], [0.0, 5.004, 10.994], [6.501, 1.251, 10.994], [4.334, 5.004, 10.994], [4.334, 0.0, 10.152], [2.167, 3.753, 10.152], [0.0, 0.0, 10.152], [-2.167, 3.753, 10.152], [4.334, 5.004, 8.396], [6.501, 1.251, 8.396], [0.0, 5.004, 8.396], [2.167, 1.251, 8.396], [4.334, 0.0, 7.542], [2.167, 3.753, 7.542], [0.0, 0.0, 7.542], [-2.167, 3.753, 7.542], [2.167, 6.256, 7.0], [4.334, 2.502, 7.0], [-2.167, 6.256, 7.0], [0.0, 2.502, 7.0]]}, "structure_after_dft": {"cell_A": [[8.668, 0.0, 0.0], [-4.334, 7.507, 0.0], [0.0, 0.0, 31.736]], "symbols": ["Mo", "N", "Si", "N", "N", "Si", "N", "Mo", "N", "Si", "N", "N", "Si", "N", "Mo", "N", "Si", "N", "N", "Si", "N", "Mo", "N", "Si", "N", "N", "Si", "N", "Mo", "N", "Si", "N", "N", "Si", "N", "Mo", "N", "Si", "N", "N", "Si", "N", "Mo", "N", "Si", "N", "N", "Si", "N", "Mo", "N", "Si", "N", "N", "Si", "N", "Mo", "N", "Si", "N", "N", "Si", "N", "Al", "Al", "Al", "Al", "Au", "Au", "Au", "Au", "Al", "Al", "Al", "Al", "Al", "Al", "Al", "Al", "Au", "Au", "Au", "Au", "Al", "Al", "Al", "Al", "Al", "Al", "Al", "Al", "Au", "Au", "Au", "Au", "Al", "Al", "Al", "Al"], "positions_A": [[3.582, 4.598, 21.354], [3.581, 6.267, 22.596], [3.581, 6.266, 24.33], [5.026, 5.431, 24.826], [3.582, 6.268, 20.107], [3.581, 6.262, 18.374], [5.025, 5.431, 17.88], [2.137, 7.101, 21.35], [2.137, 8.768, 22.594], [2.136, 8.768, 24.329], [3.581, 7.934, 24.826], [2.137, 8.768, 20.096], [2.137, 8.768, 18.36], [3.585, 7.932, 17.867], [0.693, 9.602, 21.35], [0.693, 11.269, 22.596], [0.692, 11.27, 24.33], [2.136, 10.435, 24.826], [0.694, 11.27, 20.107], [0.689, 11.272, 18.373], [2.137, 10.441, 17.866], [6.47, 4.598, 21.352], [6.47, 6.265, 22.595], [6.47, 6.265, 24.33], [7.915, 5.431, 24.826], [6.471, 6.266, 20.105], [6.471, 6.266, 18.367], [7.917, 5.431, 17.881], [5.026, 7.1, 21.352], [5.025, 8.767, 22.596], [5.026, 8.768, 24.33], [6.47, 7.934, 24.826], [5.025, 8.766, 20.107], [5.029, 8.77, 18.374], [6.471, 7.936, 17.88], [3.58, 9.602, 21.35], [3.58, 11.269, 22.596], [3.581, 11.27, 24.33], [5.025, 10.436, 24.828], [3.579, 11.27, 20.107], [3.585, 11.272, 18.374], [5.03, 10.438, 17.892], [9.359, 4.598, 21.354], [9.36, 6.267, 22.596], [9.36, 6.266, 24.33], [10.804, 5.432, 24.828], [9.359, 6.268, 20.107], [9.36, 6.262, 18.374], [10.805, 5.428, 17.892], [7.915, 7.1, 21.352], [7.916, 8.767, 22.596], [7.915, 8.768, 24.33], [9.36, 7.934, 24.826], [7.916, 8.766, 20.107], [7.912, 8.77, 18.373], [9.356, 7.932, 17.867], [6.471, 9.601, 21.354], [6.471, 11.27, 22.599], [6.47, 11.27, 24.332], [7.915, 10.436, 24.828], [6.471, 11.27, 20.117], [6.471, 11.27, 18.389], [7.912, 10.438, 17.891], [4.341, 0.006, 14.633], [2.168, 3.755, 14.583], [-0.005, 0.006, 14.633], [-2.166, 3.747, 14.636], [-0.0, 2.504, 14.06], [-2.166, 6.257, 14.07], [4.336, 2.504, 14.059], [2.168, 6.259, 14.06], [2.168, 1.247, 13.381], [-0.005, 5.009, 13.381], [6.502, 1.253, 13.377], [4.34, 5.009, 13.381], [2.167, 6.256, 11.482], [4.334, 2.502, 11.482], [-2.167, 6.256, 11.482], [0.0, 2.502, 11.482], [2.167, 1.251, 10.735], [0.0, 5.004, 10.735], [6.501, 1.251, 10.735], [4.334, 5.004, 10.735], [4.334, 0.0, 9.972], [2.167, 3.753, 9.972], [0.0, 0.0, 9.972], [-2.167, 3.753, 9.972], [4.334, 5.004, 8.089], [6.501, 1.251, 8.089], [0.0, 5.004, 8.089], [2.167, 1.251, 8.089], [4.334, 0.0, 7.401], [2.167, 3.753, 7.401], [0.0, 0.0, 7.401], [-2.167, 3.753, 7.401], [2.167, 6.256, 6.817], [4.334, 2.502, 6.817], [-2.167, 6.256, 6.817], [0.0, 2.502, 6.817]]}}, {"contact_thickness": "12 planes", "contact_strains": [0.0222, 0.0222], "area_A2": 65.07, "weight": 0.5, "values": {"electron_barrier_eV": 0.504, "hole_barrier_eV": 1.873, "work_function_of_slab_underside_eV": 4.47, "vacuum_level_change_on_adding_sheet_eV": -0.474, "rigid_work_of_separation_J_per_m2": 0.311, "spacing_between_outer_planes_A": 3.31}, "largest_force_eV_per_A": 0.031, "structure_from_learned_potential": {"cell_A": [[8.668, 0.0, 0.0], [-4.334, 7.507, 0.0], [0.0, 0.0, 35.149]], "symbols": ["Mo", "N", "Si", "N", "N", "Si", "N", "Mo", "N", "Si", "N", "N", "Si", "N", "Mo", "N", "Si", "N", "N", "Si", "N", "Mo", "N", "Si", "N", "N", "Si", "N", "Mo", "N", "Si", "N", "N", "Si", "N", "Mo", "N", "Si", "N", "N", "Si", "N", "Mo", "N", "Si", "N", "N", "Si", "N", "Mo", "N", "Si", "N", "N", "Si", "N", "Mo", "N", "Si", "N", "N", "Si", "N", "Al", "Al", "Al", "Al", "Au", "Au", "Au", "Au", "Al", "Al", "Al", "Al", "Al", "Al", "Al", "Al", "Au", "Au", "Au", "Au", "Al", "Al", "Al", "Al", "Al", "Al", "Al", "Al", "Au", "Au", "Au", "Au", "Al", "Al", "Al", "Al", "Al", "Al", "Al", "Al", "Au", "Au", "Au", "Au", "Al", "Al", "Al", "Al"], "positions_A": [[3.586, 7.07, 24.65], [3.587, 8.739, 25.905], [3.584, 8.738, 27.641], [5.03, 7.905, 28.141], [3.596, 8.732, 23.38], [3.577, 8.744, 21.671], [5.007, 7.889, 21.059], [2.141, 9.569, 24.652], [2.139, 11.24, 25.914], [2.138, 11.239, 27.648], [3.584, 10.406, 28.149], [2.141, 11.241, 23.414], [2.144, 11.241, 21.714], [3.578, 10.413, 21.176], [0.694, 12.075, 24.652], [0.697, 13.745, 25.905], [0.695, 13.742, 27.641], [2.139, 12.909, 28.149], [0.695, 13.756, 23.38], [0.698, 13.73, 21.672], [2.144, 12.896, 21.178], [6.475, 7.075, 24.637], [6.474, 8.738, 25.892], [6.473, 8.737, 27.633], [7.916, 7.905, 28.142], [6.473, 8.739, 23.316], [6.478, 8.739, 21.591], [7.947, 7.891, 21.069], [5.034, 9.569, 24.636], [5.03, 11.238, 25.905], [5.028, 11.238, 27.641], [6.473, 10.404, 28.142], [5.041, 11.236, 23.381], [5.023, 11.248, 21.671], [6.479, 10.437, 21.064], [3.588, 12.075, 24.652], [3.582, 13.745, 25.906], [3.582, 13.742, 27.641], [5.028, 12.908, 28.145], [3.587, 13.755, 23.382], [3.59, 13.731, 21.672], [5.03, 12.908, 21.158], [9.364, 7.07, 24.65], [9.36, 8.74, 25.906], [9.361, 8.738, 27.641], [10.807, 7.904, 28.144], [9.354, 8.732, 23.382], [9.378, 8.744, 21.673], [10.811, 7.908, 21.158], [7.915, 9.569, 24.637], [7.917, 11.238, 25.905], [7.918, 11.238, 27.641], [9.362, 10.406, 28.149], [7.908, 11.236, 23.382], [7.933, 11.248, 21.674], [9.378, 10.413, 21.179], [6.475, 12.074, 24.65], [6.474, 13.743, 25.908], [6.473, 13.742, 27.642], [7.918, 12.908, 28.145], [6.475, 13.744, 23.383], [6.478, 13.743, 21.662], [7.925, 12.907, 21.158], [4.271, 0.02, 18.503], [2.163, 3.668, 18.515], [0.063, 0.025, 18.521], [-2.169, 3.742, 18.232], [0.003, 2.485, 17.789], [-2.169, 6.248, 17.788], [4.327, 2.484, 17.791], [2.17, 6.242, 17.886], [2.164, 1.239, 17.002], [0.044, 5.016, 17.035], [6.501, 1.189, 17.036], [4.29, 5.015, 17.035], [2.167, 6.256, 15.199], [4.334, 2.502, 15.199], [-2.167, 6.256, 15.199], [0.0, 2.502, 15.199], [2.167, 1.251, 14.419], [0.0, 5.004, 14.419], [6.501, 1.251, 14.419], [4.334, 5.004, 14.419], [4.334, 0.0, 13.573], [2.167, 3.753, 13.573], [0.0, 0.0, 13.573], [-2.167, 3.753, 13.573], [4.334, 5.004, 11.815], [6.501, 1.251, 11.815], [0.0, 5.004, 11.815], [2.167, 1.251, 11.815], [4.334, 0.0, 10.983], [2.167, 3.753, 10.983], [0.0, 0.0, 10.983], [-2.167, 3.753, 10.983], [2.167, 6.256, 10.164], [4.334, 2.502, 10.164], [-2.167, 6.256, 10.164], [0.0, 2.502, 10.164], [-2.167, 3.753, 8.392], [0.0, 0.0, 8.392], [2.167, 3.753, 8.392], [4.334, 0.0, 8.392], [2.167, 6.256, 7.542], [4.334, 2.502, 7.542], [-2.167, 6.256, 7.542], [0.0, 2.502, 7.542], [4.334, 5.004, 7.0], [6.501, 1.251, 7.0], [0.0, 5.004, 7.0], [2.167, 1.251, 7.0]]}, "structure_after_dft": {"cell_A": [[8.668, 0.0, 0.0], [-4.334, 7.507, 0.0], [0.0, 0.0, 35.149]], "symbols": ["Mo", "N", "Si", "N", "N", "Si", "N", "Mo", "N", "Si", "N", "N", "Si", "N", "Mo", "N", "Si", "N", "N", "Si", "N", "Mo", "N", "Si", "N", "N", "Si", "N", "Mo", "N", "Si", "N", "N", "Si", "N", "Mo", "N", "Si", "N", "N", "Si", "N", "Mo", "N", "Si", "N", "N", "Si", "N", "Mo", "N", "Si", "N", "N", "Si", "N", "Mo", "N", "Si", "N", "N", "Si", "N", "Al", "Al", "Al", "Al", "Au", "Au", "Au", "Au", "Al", "Al", "Al", "Al", "Al", "Al", "Al", "Al", "Au", "Au", "Au", "Au", "Al", "Al", "Al", "Al", "Al", "Al", "Al", "Al", "Au", "Au", "Au", "Au", "Al", "Al", "Al", "Al", "Al", "Al", "Al", "Al", "Au", "Au", "Au", "Au", "Al", "Al", "Al", "Al"], "positions_A": [[3.595, 7.076, 24.866], [3.596, 8.744, 26.11], [3.595, 8.744, 27.845], [5.04, 7.91, 28.341], [3.596, 8.743, 23.622], [3.593, 8.746, 21.888], [5.037, 7.909, 21.383], [2.151, 9.578, 24.868], [2.15, 11.246, 26.113], [2.15, 11.246, 27.847], [3.595, 10.412, 28.342], [2.151, 11.247, 23.63], [2.151, 11.247, 21.901], [3.592, 10.414, 21.404], [0.705, 12.081, 24.868], [0.706, 13.75, 26.11], [0.706, 13.749, 27.845], [2.15, 12.915, 28.342], [0.705, 13.75, 23.622], [0.706, 13.746, 21.888], [2.151, 12.911, 21.404], [6.485, 7.077, 24.864], [6.484, 8.744, 26.108], [6.484, 8.744, 27.844], [7.928, 7.91, 28.341], [6.485, 8.745, 23.612], [6.485, 8.745, 21.876], [7.933, 7.908, 21.381], [5.041, 9.578, 24.864], [5.041, 11.246, 26.11], [5.04, 11.246, 27.845], [6.484, 10.412, 28.341], [5.042, 11.247, 23.621], [5.037, 11.248, 21.888], [6.485, 10.417, 21.381], [3.596, 12.081, 24.868], [3.595, 13.75, 26.11], [3.595, 13.749, 27.845], [5.04, 12.914, 28.341], [3.596, 13.751, 23.621], [3.595, 13.746, 21.888], [5.039, 12.914, 21.393], [9.374, 7.076, 24.866], [9.373, 8.744, 26.11], [9.373, 8.744, 27.845], [10.818, 7.91, 28.34], [9.373, 8.743, 23.621], [9.377, 8.747, 21.888], [10.819, 7.912, 21.394], [7.928, 9.578, 24.864], [7.928, 11.246, 26.11], [7.929, 11.246, 27.845], [9.373, 10.412, 28.342], [7.927, 11.247, 23.621], [7.932, 11.248, 21.888], [9.377, 10.415, 21.404], [6.484, 12.081, 24.866], [6.484, 13.749, 26.109], [6.484, 13.748, 27.844], [7.929, 12.914, 28.341], [6.485, 13.749, 23.619], [6.485, 13.749, 21.881], [7.931, 12.914, 21.394], [4.326, 0.006, 18.096], [2.166, 3.746, 18.096], [0.006, 0.006, 18.091], [-2.168, 3.755, 18.049], [0.001, 2.503, 17.464], [-2.167, 6.258, 17.464], [4.332, 2.503, 17.464], [2.166, 6.257, 17.474], [2.167, 1.252, 16.701], [0.004, 5.008, 16.704], [6.5, 1.247, 16.704], [4.328, 5.008, 16.704], [2.167, 6.256, 14.884], [4.334, 2.502, 14.884], [-2.167, 6.256, 14.884], [0.0, 2.502, 14.884], [2.167, 1.251, 14.073], [0.0, 5.004, 14.073], [6.501, 1.251, 14.073], [4.334, 5.004, 14.073], [4.334, 0.0, 13.283], [2.167, 3.753, 13.283], [0.0, 0.0, 13.283], [-2.167, 3.753, 13.283], [4.334, 5.004, 11.469], [6.501, 1.251, 11.469], [0.0, 5.004, 11.469], [2.167, 1.251, 11.469], [4.334, 0.0, 10.684], [2.167, 3.753, 10.684], [0.0, 0.0, 10.684], [-2.167, 3.753, 10.684], [2.167, 6.256, 9.862], [4.334, 2.502, 9.862], [-2.167, 6.256, 9.862], [0.0, 2.502, 9.862], [-2.167, 3.753, 8.057], [0.0, 0.0, 8.057], [2.167, 3.753, 8.057], [4.334, 0.0, 8.057], [2.167, 6.256, 7.283], [4.334, 2.502, 7.283], [-2.167, 6.256, 7.283], [0.0, 2.502, 7.283], [4.334, 5.004, 6.644], [6.501, 1.251, 6.644], [0.0, 5.004, 6.644], [2.167, 1.251, 6.644]]}}], "run_times": ["starting structure from the learned potential PET-MAD, 2 runs (99 to 111 atoms): 76 to 155 s each on 16 vCPUs (AMD EPYC, Intel Xeon).", "r²SCAN+rVV10 relaxation in our DFT code, 2 runs (99 to 111 atoms): 395 to 525 s each on 60 vCPUs (AMD EPYC, Intel Xeon).", "r²SCAN+rVV10 single point in our DFT code, 2 runs (99 to 111 atoms): 107 to 127 s each on 60 vCPUs (AMD EPYC, Intel Xeon).", "r²SCAN+rVV10 single points on the whole and its two parts in our DFT code (99 atoms): 102 s on 60 vCPUs (AMD EPYC).", "r²SCAN+rVV10 single points on the whole and its two parts in our DFT code (111 atoms): 73 s on 60 vCPUs (AMD EPYC)."]}